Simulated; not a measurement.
{"formula": "Yb4Bi3O12", "space_group": "P1", "property": "Bader charges", "method": {"name": "r²SCAN, with Bader's analysis of the density", "program": "our DFT code", "known_error": "In our tests on over 100 crystals, our DFT code's and VASP's mean charges of an element differed by 0.01 e in the median, and by about 0.3 e at most, in perchlorates, where our DFT code's match a calculation with all the electrons."}, "notes": ["Sites are numbered by element in the order of the structure's list, and are given only where an element's atoms differ by 0.05 e or more.", "A Bader charge is not an oxidation state: in a salt it's usually smaller, and in an alloy it also counts how the atoms share the space.", "Our own script averages the atoms' charges, and gives any maximum of the density on a bond between two like atoms of a non-metal or metalloid to those atoms.", "The values leave out spin–orbit coupling.", "The remaining notes are on the crystal's structure and ground state.", "r²SCAN binds trivalent Yb too weakly, by about 0.6 eV for each Yb atom beyond its usual error, and divalent YbCl₂ by 0.4, in our tests against measurement. It also puts Yb's filled 4f levels too high, which narrows the gap of a compound of divalent Yb or closes it.", "Beside the open 4f shell of trivalent Ce, Eu or Yb, the gap in r²SCAN usually opens at the 4f levels, and was 4 to 8 times too narrow in our tests on five oxides.", "r²SCAN can choose the wrong magnetic order, or give one to a crystal that really has none."], "caution": "Some of these results are doubtful; see the notes after them.", "structure": {"cell": {"a": 6.484, "b": 6.493, "c": 6.548, "alpha": 99.42, "beta": 98.98, "gamma": 99.02}, "sites": [["Yb", "1a", 0, 0, 0], ["Yb", "1a", 0.0876, 0.5559, 0.2513], ["Yb", "1a", 0.3006, 0.1651, 0.5274], ["Yb", "1a", 0.8404, 0.4682, 0.7017], ["Bi", "1a", 0.3738, 0.7178, 0.7819], ["Bi", "1a", 0.5521, 0.2603, 0.0749], ["Bi", "1a", 0.7011, 0.8681, 0.3989], ["O", "1a", 0.0133, 0.9294, 0.3386], ["O", "1a", 0.1042, 0.6804, 0.9622], ["O", "1a", 0.12, 0.4405, 0.56], ["O", "1a", 0.267, 0.2757, 0.2154], ["O", "1a", 0.2676, 0.0513, 0.8199], ["O", "1a", 0.3801, 0.7947, 0.4216], ["O", "1a", 0.5195, 0.4262, 0.8094], ["O", "1a", 0.6345, 0.9215, 0.0834], ["O", "1a", 0.648, 0.1764, 0.4873], ["O", "1a", 0.7433, 0.547, 0.316], ["O", "1a", 0.7873, 0.8083, 0.7025], ["O", "1a", 0.8761, 0.2941, 0.9826]], "relaxed_in": "r²SCAN", "starting_structure": "a guess, made by putting other elements into another crystal's structure, and relaxing or resizing it with learned potentials"}, "values": {"mean_charges_e": null}, "ground_state": {"method": "r²SCAN", "program": "our DFT code", "energy_above_hull_meV_per_atom": 14, "magnetic_order": "antiferromagnetic"}, "notes_on_the_results": {"notes": ["A run for this analysis departs from the ground state's: a moment differs by 1.83 μB. So one of the two isn't converged, or they are in different states. For that reason its figures, which follow, don't count as the crystal's values.", "Bader charges, in e, as each element's mean: Yb +2.17, Bi +2.25 and O −1.29.", "Where an element's atoms differ, their charges by site are: Bi1 +1.99, Bi2 +2.18, Bi3 +2.59, O1 −1.28, O2 −1.35, O3 −1.36, O4 −1.28, O5 −1.31, O6 −1.26, O7 −1.29, O8 −1.20, O9 −1.27, O10 −1.23, O11 −1.28 and O12 −1.31.", "The atoms' regions have mean volumes, in Å³, of: Yb 12.4, Bi 15.3 and O 14.0.", "The remaining notes are on the crystal's structure and ground state.", "The ground state's band edges weren't searched for again with spin–orbit coupling, so its gap with that may be too wide."]}, "run_times": {"this_property": ["Our DFT code, r²SCAN single point with Bader charges, with its SCF unconverged (38 atoms, 84 k-points, spin-polarised): 18 min on 16 vCPUs (Intel Xeon).", "Our DFT code, r²SCAN single point with Bader charges (38 atoms, 84 k-points, spin-polarised): 48 min on 32 vCPUs (Intel Xeon).", "Together these used 30 vCPU-hours."]}}